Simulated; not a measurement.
{"material": "amorphous Si₅₉Al₂₂B₁₉ oxynitride with 49% N", "family": "silicate glasses and oxynitrides", "design": {"base": "Si", "second": "Al", "second_percent": 22, "third": "B", "third_percent": 19, "fourth": null, "fourth_percent": 0, "nitrogen": 49}, "nominal_atomic_percent": {"Al": 9.01, "B": 7.78, "N": 28.93, "O": 30.11, "Si": 24.16}, "method": "One cell of this glass, which learned potentials quenched from the melt and DFT then relaxed. One cell's values scatter about the glass's. Springs kept the hot anions from pairing. So fast a quench leaves more disorder than a real glass has, and the composition may really crystallise or unmix. VASP then calculated the cells in r²SCAN+rVV10 at one k-point, without spin. A cell counts as relaxed if no force is over 0.15 eV/Å. A learned potential proposes how the ions follow a strain or a field, and directions in which it slides are pinned. That can leave one cell's modulus a fifth too high. The moduli are Voigt's averages, an upper bound. Neighbours are counted within 1.32 times the cation's usual distance to its three nearest anions, and their means are over the cations. The mean bond length averages each kind of bond's median. The formation energy is from the elements' crystals and molecules, whose runs had their own cutoff and k-meshes, with no correction. The electrons' responses are plain r²SCAN's. The spectrum is of independent electrons on a finer mesh, with the empty bands raised by HSE06's shift. Tauc's line is fitted where α is 30,000 to 200,000 per cm, and no gap is given where it ends well below the cells' lowest transitions. The index is at 633 nm, from ε∞ in a finite field, with that spectrum's dispersion.", "check_against_measurements": {"summary": "Against measurements on dense films and bulk glasses of oxides and oxynitrides, this method's mean error, and its root-mean-square error in a change, were: density 1% low and 5% (45 cases); Young's modulus 18% low and 21% (29 cases); index 1% high and 3% (34 cases); dielectric constant κ 3% low and 37% (76 cases); Tauc gap 13% low and 23% (31 cases, and 1 with no value). Over amorphous materials of all sorts, they were 1% high and 2% for 50 bond lengths, and 1% high and 13% for 53 coordination numbers. No formation energy or thermal conductivity was compared.", "properties": {"density": {"bar": "met", "least_change_taken_as_resolved": "12%"}, "Young's modulus": {"bar": "missed, with an error in a change of 21% (23% among films), against a bar of 11% and 64% for predicting no change", "least_change_taken_as_resolved": "26%"}, "refractive index": {"bar": "missed, with an error in a change of 4.1% among films, against a bar of 3.5% and 19% for predicting no change", "least_change_taken_as_resolved": "7%"}, "dielectric constant κ": {"bar": "missed, with an error in a change of 37% (45% among films), against a bar of 15% and 90% for predicting no change", "least_change_taken_as_resolved": "57%"}, "Tauc gap": {"bar": "missed, with an error in a change of 23%, against a bar of 9% and 39% for predicting no change", "least_change_taken_as_resolved": "26%"}, "mean bond length": {"bar": "missed, with an error in a change of 2.7% among films, against a bar of 2% and 22% for predicting no change", "least_change_taken_as_resolved": "4%"}, "mean coordination number": {"bar": "missed, with an error in a change of 13% (15% among films), against a bar of 10% and 69% for predicting no change", "least_change_taken_as_resolved": "17%"}}}, "caution": "Some of these results are doubtful; see the notes after them.", "atoms_in_the_cell": {"Al": 9, "B": 8, "N": 29, "O": 30, "Si": 24}, "density_g_per_cm3": 2.712, "youngs_modulus_gpa": 147.521, "mean_coordination": 3.805, "mean_bond_length_angstrom": 1.686, "formation_energy_ev_per_atom": -1.927, "static_dielectric_constant": 6.513, "refractive_index": 1.779, "tauc_gap_ev": 5.225, "bulk_modulus_gpa": 98.621, "shear_modulus_gpa": 58.976, "electronic_dielectric_constant": 3.097, "hse06_gap_between_levels_at_gamma_ev": 4.642, "failures": [], "structure_from_the_learned_potential": {"cubic_cell_side_angstrom": 10.529, "positions_angstrom": {"Al": [[9.343, 8.518, 7.187], [5.098, 3.232, 3.576], [0.065, 8.524, 4.535], [8.569, 4.97, 10.229], [7.924, 10.057, 4.688], [5.63, 4.763, 0.815], [3.758, 2.927, 6.332], [5.843, 7.293, 4.941], [3.999, 6.217, 2.498]], "B": [[9.245, 3.551, 6.361], [2.988, 8.061, 8.704], [8.797, 0.512, 1.845], [7.46, 2.094, 5.661], [0.114, 6.156, 8.505], [9.538, 2.82, 9.733], [1.011, 1.634, 3.338], [4.891, 4.845, 8.235]], "N": [[4.089, 1.09, 6.63], [5.525, 7.63, 8.78], [6.16, 5.122, 7.616], [2.01, 8.42, 4.775], [4.617, 7.93, 6.149], [6.928, 0.881, 5.571], [10.015, 2.326, 6.619], [10.358, 3.735, 0.145], [9.077, 10.265, 7.921], [9.876, 6.903, 4.906], [5.111, 6.502, 1.148], [0.156, 7.195, 7.497], [2.639, 7.438, 2.215], [8.029, 10.393, 2.884], [8.211, 3.297, 9.445], [9.616, 4.917, 6.301], [2.098, 5.934, 5.898], [7.787, 3.342, 6.01], [3.763, 4.273, 7.602], [0.389, 8.959, 2.825], [3.359, 9.314, 8.15], [7.903, 7.276, 7.064], [1.31, 0.722, 7.282], [1.15, 5.033, 8.477], [6.997, 5.809, 5.011], [6.17, 9.949, 7.706], [7.293, 6.284, 9.981], [8.837, 1.954, 1.693], [0.791, 1.089, 4.466]], "O": [[3.25, 7.765, 10.134], [4.276, 6.634, 4.186], [5.323, 10.289, 2.464], [5.418, 2.93, 10.237], [2.121, 3.016, 5.814], [6.168, 2.156, 7.847], [9.746, 6.049, 9.486], [10.21, 1.751, 9.285], [1.691, 5.735, 0.482], [5.153, 3.696, 5.349], [9.085, 7.641, 1.166], [6.711, 8.5, 1.288], [2.937, 6.89, 8.077], [9.434, 4.016, 2.747], [1.074, 2.302, 2.204], [9.558, 10.296, 0.954], [7.361, 4.343, 1.236], [7.181, 0.822, 9.782], [4.69, 5.285, 9.584], [2.628, 3.45, 10.353], [7.912, 8.793, 9.589], [4.118, 1.823, 3.646], [3.365, 1.296, 9.123], [4.585, 4.402, 2.364], [9.334, 9.387, 5.486], [0.856, 8.369, 0.269], [6.681, 8.686, 4.105], [3.834, 1.467, 1.128], [6.788, 2.913, 3.344], [2.778, 10.201, 2.702]], "Si": [[4.798, 6.893, 10.12], [4.946, 8.732, 7.609], [10.201, 8.834, 1.343], [5.738, 0.851, 6.907], [3.755, 2.283, 10.3], [1.353, 4.445, 10.073], [7.735, 7.745, 0.272], [1.996, 7.306, 0.698], [2.5, 5.398, 7.494], [2.938, 0.427, 7.778], [10.205, 2.992, 1.693], [10.185, 1.026, 7.817], [6.671, 9.443, 2.572], [3.145, 7.312, 5.36], [7.964, 3.302, 2.375], [6.799, 2.345, 9.34], [0.368, 6.174, 6.074], [8.521, 6.244, 5.736], [4.008, 0.675, 2.529], [6.892, 6.619, 8.296], [6.476, 4.532, 6.002], [1.021, 1.855, 5.946], [7.598, 10.127, 8.76], [2.065, 8.784, 3.106]]}}, "structure_relaxed_by_dft": {"cubic_cell_side_angstrom": 10.497, "positions_angstrom": {"Al": [[9.308, 8.496, 7.183], [5.071, 3.225, 3.554], [0.067, 8.525, 4.532], [8.56, 4.959, 10.222], [7.895, 10.024, 4.67], [5.617, 4.757, 0.807], [3.742, 2.906, 6.283], [5.823, 7.264, 4.907], [3.983, 6.199, 2.481]], "B": [[9.215, 3.55, 6.356], [2.953, 8.024, 8.653], [8.757, 0.513, 1.827], [7.453, 2.086, 5.643], [0.126, 6.157, 8.507], [9.52, 2.814, 9.714], [1.016, 1.608, 3.343], [4.881, 4.809, 8.207]], "N": [[4.082, 1.078, 6.6], [5.504, 7.599, 8.747], [6.141, 5.101, 7.576], [2.005, 8.412, 4.76], [4.61, 7.916, 6.113], [6.91, 0.878, 5.553], [9.979, 2.324, 6.612], [10.34, 3.734, 0.163], [9.055, 10.241, 7.92], [9.854, 6.9, 4.889], [5.095, 6.497, 1.137], [0.164, 7.187, 7.491], [2.641, 7.443, 2.207], [7.99, 10.368, 2.866], [8.202, 3.297, 9.412], [9.589, 4.91, 6.27], [2.095, 5.912, 5.876], [7.768, 3.338, 5.982], [3.756, 4.225, 7.577], [0.371, 8.928, 2.814], [3.336, 9.276, 8.111], [7.873, 7.258, 7.028], [1.312, 0.729, 7.259], [1.151, 5.015, 8.462], [6.976, 5.787, 4.964], [6.154, 9.923, 7.706], [7.27, 6.251, 9.939], [8.82, 1.956, 1.691], [0.737, 1.042, 4.454]], "O": [[3.214, 7.734, 10.089], [4.254, 6.598, 4.172], [5.261, 10.206, 2.506], [5.421, 2.933, 10.208], [2.108, 2.997, 5.749], [6.161, 2.15, 7.829], [9.738, 6.055, 9.504], [10.204, 1.747, 9.28], [1.693, 5.712, 0.51], [5.135, 3.684, 5.317], [9.029, 7.603, 1.193], [6.671, 8.492, 1.261], [2.96, 6.846, 8.035], [9.418, 4.012, 2.768], [1.09, 2.305, 2.223], [9.506, 10.254, 0.934], [7.358, 4.357, 1.235], [7.161, 0.823, 9.784], [4.676, 5.26, 9.555], [2.637, 3.439, 10.334], [7.894, 8.748, 9.553], [4.085, 1.821, 3.643], [3.368, 1.285, 9.097], [4.564, 4.391, 2.344], [9.3, 9.366, 5.483], [0.832, 8.341, 0.26], [6.678, 8.645, 4.094], [3.876, 1.455, 1.118], [6.759, 2.902, 3.325], [2.708, 10.213, 2.663]], "Si": [[4.762, 6.873, 10.079], [4.937, 8.705, 7.579], [10.147, 8.797, 1.338], [5.731, 0.847, 6.889], [3.767, 2.278, 10.265], [1.36, 4.429, 10.055], [7.694, 7.704, 0.267], [1.981, 7.29, 0.704], [2.501, 5.352, 7.465], [2.939, 0.421, 7.748], [10.188, 2.992, 1.704], [10.166, 1.026, 7.81], [6.641, 9.408, 2.564], [3.136, 7.296, 5.346], [7.946, 3.301, 2.372], [6.797, 2.345, 9.317], [0.372, 6.164, 6.055], [8.49, 6.232, 5.693], [3.982, 0.672, 2.525], [6.87, 6.593, 8.262], [6.458, 4.516, 5.964], [1.002, 1.842, 5.911], [7.578, 10.101, 8.755], [2.047, 8.776, 3.093]]}}, "notes_on_the_results": {"known_limit": "Over the 6 cells of amorphous Si₅₉Al₂₂B₁₉ oxynitride with 49% N, 4 of the 47 B atoms have only two neighbours. The learned potential's fast quench often leaves such atoms, so boron's coordination here, and the properties that depend on it, needn't be a real glass's."}, "run_times": ["melt and quench on the learned potential PET-MAD-S 1.6 (with VASP's single points, to correct its pressure), 5 runs (98 to 100 atoms): 6,607 to 6,892 s each on 4 vCPUs (AMD EPYC).", "r²SCAN+rVV10 relaxation in VASP, 6 runs (98 to 100 atoms): 217 to 472 s each on 16 vCPUs (AMD EPYC, Intel Xeon).", "r²SCAN response to a field in VASP, 4 runs (98 to 100 atoms): 472 to 958 s each on 16 vCPUs (AMD EPYC, Intel Xeon).", "r²SCAN+rVV10 force constants in VASP, 4 runs (98 to 100 atoms): 430 to 748 s each on 16 vCPUs (AMD EPYC).", "r²SCAN+rVV10 elastic constants in VASP, 6 runs (98 to 100 atoms): 584 to 2,668 s each on 16 vCPUs (AMD EPYC, Intel Xeon).", "HSE06 levels in VASP, 4 runs (98 to 100 atoms): 116 to 125 s each on 16 vCPUs (AMD EPYC).", "r²SCAN optical spectrum in VASP, 4 runs (98 to 100 atoms): 419 to 848 s each on 16 vCPUs (AMD EPYC, Intel Xeon).", "melt and quench on the learned potential PET-MAD-S 1.6 (100 atoms): 4,388 s on 4 vCPUs (Intel Xeon)."]}